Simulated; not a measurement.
{"formula": "ThN", "space_group": "Fm-3m", "property": "relaxed structure and ground state", "method": {"name": "r²SCAN", "program": "dft", "spin_orbit_shift_from": {"band gap": "r²SCAN+SOC", "formation energy": "r²SCAN+SOC"}, "in_general": "The crystal is relaxed with density functional theory in a plane-wave PAW code, using r²SCAN, a meta-GGA functional, with spin. DFT starts from a learned potential's guess (PET-MAD or PET-OMat) where that lies near the starting structure, and from the starting structure too where the guess goes far. A few collinear magnetic orders are tried wherever a moment survives, and the relaxation keeps the starting symmetry unless such an order lowers it. All this is at 0 K, for perfectly ordered crystals, without zero-point energy, spin–orbit coupling, a Hubbard U or long-range dispersion forces."}, "notes": ["Thorium has no stable isotope, so this crystal is radioactive."], "values": {"volume_Å3_per_atom": 17.27, "density_g_per_cm3": 11.83, "formation_energy_eV_per_atom": -1.728, "cohesive_energy_eV_per_atom": 7.09, "band_gap_eV": 0.0, "formation_energy_with_spin_orbit_eV_per_atom": -1.721, "band_gap_with_spin_orbit_eV": 0.0, "magnetic_order": "none"}, "structure": {"cell": {"a": 5.169}, "sites": [["Th", "4a", 0, 0, 0], ["N", "4b", 0.5, 0.5, 0.5]], "relaxed_in": "r²SCAN", "starting_structure": "a measured one from the Crystallography Open Database", "before_relaxation": {"space_group": "Fm-3m", "cell": {"a": 5.15}, "sites": [["Th", "4a", 0, 0, 0], ["N", "4b", 0.5, 0.5, 0.5]]}}, "measured": ["Measured at an unlisted temperature: a = 5.150 Å (Holleck and Smailos, Journal of Nuclear Materials 91, 237, 1980; COD 1538279). The relaxed volume is 1.1% larger."], "notes_on_the_results": {"notes": ["Relaxed ThN: space group Fm-3m, 2 atoms in the primitive cell, 17.27 Å³ per atom, 11.83 g/cm³", "Neighbours: Th has 6 N at 2.58 Å and 12 Th at 3.66 Å [ThN₆ octahedron]. N has 6 Th at 2.58 Å.", "Formation energy: −1.728 eV per atom, from fcc Th (space group Fm-3m) and N₂ molecules.", "Cohesive energy: 7.09 eV per atom, from free atoms. The elements' own are Th 5.94, N 4.79. Th's measured enthalpy of sublimation is 6.2 eV (the OECD NEA's Chemical Thermodynamics). The method's error in an element's own can carry over to a compound's. The calculated values leave out spin–orbit coupling, which hardly changes the cohesive energy of this crystal. That estimate combines the change in its formation energy with those in the elements' own cohesive energies.", "Magnetism: no moments. No lower state came from starting with parallel spins.", "Band gap (r²SCAN): none, so it is a metal. The density of states at the Fermi level, averaged over about 0.1 eV, is 0.51 per eV per atom.", "In r²SCAN it is a metal with spin–orbit coupling and without it. The coupling lowers the density of states at the Fermi level by 0.01 per eV per atom, to 0.50.", "In r²SCAN the coupling raises the formation energy by 0.007 eV per atom, to −1.721."]}, "run_times": {"this_calculation": ["r²SCAN single point, 4 runs (2 atoms): from 5 s (7×7×7 k-mesh, spin-polarised) to 7 s (12×12×12 k-mesh, light settings) on 4 vCPUs (Intel Xeon), summing to 24 s.", "r²SCAN relaxation, 2 runs (2 atoms): 5 s (14×14×14 k-mesh, 5 steps) and 16 s (18×18×18 k-mesh, 4 steps) on 4 vCPUs (Intel Xeon).", "r²SCAN single point with band energies (2 atoms, 11×11×11 k-mesh, bands at 199 k-points): 3 s on 4 vCPUs (AMD EPYC 9R45).", "r²SCAN single point with density of states (2 atoms, 16×16×16 k-mesh): 7 s on 4 vCPUs (Intel Xeon Platinum 8259CL).", "r²SCAN+SOC single point with density of states (2 atoms, 16×16×16 k-mesh): 11 s on 4 vCPUs (Intel Xeon 6975P-C).", "Together these used 4.4 vCPU-minutes."]}}